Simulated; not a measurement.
{"material": "amorphous ZrO₂ on Ge", "family": "amorphous insulators on silicon, germanium and other cubic channels", "design": {"channel": "Ge", "host": "Zr", "guest": "Zr", "share": 0.4, "nitrogen": 0}, "what": "one periodic stack of amorphous ZrO₂ and Ge(001), with two interfaces", "formula": "Zr41Ge88O98", "method": "A stack is periodic, with two abrupt interfaces on Ge(001), and has no native oxide, interlayer, hydrogen or fixed charge. The insulator has just enough extra anions to take the electrons of the faces' cut bonds. The insulator was melted and quenched between the faces by the learned potential PET-MAD, with every mass set to 25 u, under restraints that keep the channel whole, its back bonds free of anions, the anions apart and the film unpolarised. Then r²SCAN relaxed it for up to about eight steps at one k-point, with the channel's inner planes held, and lined up the two sides by the potentials at their atoms. The insulator's edges are medians over 6 cells of the glass alone, which PET-MAD quenched and r²SCAN relaxed. They are from PBE0 with 1/ε∞ of exact exchange, in one snapshot of PET-MAD's zero-point and 300 K vibrations. The channel's edges are HSE06's at r²SCAN's lattice, with the valence edge raised as spin–orbit coupling raises r²SCAN's. The code is our DFT code, but for the channel's lattice and spin–orbit shift and the glass's ε∞, which are VASP's.", "check_against_measurements": {"summary": "This method failed its check, against internal photoemission from one group on 12 channels and photoemission from seven groups on silicon. Between channels, a change in the insulator's conduction edge over the channel's valence edge was 0.68 eV off (root mean square), where 0.5 was allowed and predicting no change gives 0.70. A change of insulator was 0.69 eV off for electrons, against 0.64, and 0.87 for holes, against 0.92. Without silica, both were about twice as far off as predicting no change. Against internal photoemission, the conduction edges of insulators other than silica lay 0.5 eV too low on silicon, on average, and 0.5 eV too high on germanium. Barriers for holes were 0.7 eV too high on average, and Al₂O₃'s and HfO₂'s on silicon 0.9 to 2.3 eV too high. Nine of the alloy channels weren't compared, SiGe among them. The channel's gap, which the barrier for electrons subtracts, is unchecked, as are the density, the permittivity and the bonds.", "properties": {}}, "caveats": ["The potential feels no long-range field, and it sets where the ions near the interface end up, and so the interface's dipole. Melting eight pairs again in r²SCAN moved their mean barriers by up to 0.7 eV, and the standard errors leave that out.", "A stack has a gap if r²SCAN gives it over 0.3 eV at its one k-point. The others are averaged in, and the mean is unsound if they are the majority.", "By our own rule, a cell is partly crystallised if its cations' strongest Bragg peak is over half a perfect crystal's. Glassy ones have 0.15 to 0.4 of it, and some lie between.", "The hybrid's gaps of these glasses can miss those of real films by about 2 eV either way. Silica's is 9.9 eV against a measured 8.9 (Afanas'ev and Stesmans, 2000)."], "this_stack": {"electron_barrier_ev": 1.762, "hole_barrier_ev": 3.068, "r2scan_gap_at_one_k_point_ev": 0.813}, "mean_of_all_stacks": {"electron_barrier_ev": 1.911, "hole_barrier_ev": 2.918, "percent_with_a_gap": 100.0}, "partly_crystallised": false, "strongest_bragg_peak_of_the_cations": 0.274, "mean_atom_of_the_channel_faces": {"bonds_to_insulator_anions": 2.062, "bonds_to_insulator_cations": 0.0, "bonds_along_the_face": 0.0, "share_with_under_four_bonds": 0.0}, "largest_force_left_ev_angstrom": 0.108, "quench_ps": 13.8, "structure_from_learned_potential": {"lattice_angstrom": [[11.361, 0.0, 0.0], [0.0, 11.361, 0.0], [0.0, 0.0, 30.63]], "sites_fractional": [["Ge", 0.0103, 0.9936, 0.4659], ["Ge", 0.2852, 0.2781, 0.4642], ["Ge", 0.9858, 0.4909, 0.4648], ["Ge", 0.2708, 0.7853, 0.4587], ["Ge", 0.4775, 0.9953, 0.4709], ["Ge", 0.7742, 0.284, 0.4661], ["Ge", 0.4952, 0.4975, 0.4652], ["Ge", 0.8062, 0.7718, 0.4735], ["Ge", 0.1303, 0.3789, 0.4209], ["Ge", 0.382, 0.1283, 0.4176], ["Ge", 0.1327, 0.8905, 0.4126], ["Ge", 0.3818, 0.6332, 0.4186], ["Ge", 0.6331, 0.3853, 0.4181], ["Ge", 0.8784, 0.1288, 0.4232], ["Ge", 0.6362, 0.8807, 0.4296], ["Ge", 0.8812, 0.6314, 0.4171], ["Ge", 0.0041, 0.251, 0.3741], ["Ge", 0.2583, 0.0112, 0.369], ["Ge", 0.0064, 0.7547, 0.3708], ["Ge", 0.2525, 0.5052, 0.3731], ["Ge", 0.5078, 0.2552, 0.3724], ["Ge", 0.7519, 0.0027, 0.3758], ["Ge", 0.5118, 0.7578, 0.3749], ["Ge", 0.7541, 0.5076, 0.371], ["Ge", 0.125, 0.125, 0.3245], ["Ge", 0.375, 0.375, 0.3245], ["Ge", 0.125, 0.625, 0.3245], ["Ge", 0.375, 0.875, 0.3245], ["Ge", 0.625, 0.125, 0.3245], ["Ge", 0.875, 0.375, 0.3245], ["Ge", 0.625, 0.625, 0.3245], ["Ge", 0.875, 0.875, 0.3245], ["Ge", 0.0, 0.0, 0.2782], ["Ge", 0.25, 0.25, 0.2782], ["Ge", 0.0, 0.5, 0.2782], ["Ge", 0.25, 0.75, 0.2782], ["Ge", 0.5, 0.0, 0.2782], ["Ge", 0.75, 0.25, 0.2782], ["Ge", 0.5, 0.5, 0.2782], ["Ge", 0.75, 0.75, 0.2782], ["Ge", 0.125, 0.375, 0.2318], ["Ge", 0.375, 0.125, 0.2318], ["Ge", 0.125, 0.875, 0.2318], ["Ge", 0.375, 0.625, 0.2318], ["Ge", 0.625, 0.375, 0.2318], ["Ge", 0.875, 0.125, 0.2318], ["Ge", 0.625, 0.875, 0.2318], ["Ge", 0.875, 0.625, 0.2318], ["Ge", 0.0, 0.25, 0.1855], ["Ge", 0.25, 0.0, 0.1855], ["Ge", 0.0, 0.75, 0.1855], ["Ge", 0.25, 0.5, 0.1855], ["Ge", 0.5, 0.25, 0.1855], ["Ge", 0.75, 0.0, 0.1855], ["Ge", 0.5, 0.75, 0.1855], ["Ge", 0.75, 0.5, 0.1855], ["Ge", 0.125, 0.125, 0.1391], ["Ge", 0.375, 0.375, 0.1391], ["Ge", 0.125, 0.625, 0.1391], ["Ge", 0.375, 0.875, 0.1391], ["Ge", 0.625, 0.125, 0.1391], ["Ge", 0.875, 0.375, 0.1391], ["Ge", 0.625, 0.625, 0.1391], ["Ge", 0.875, 0.875, 0.1391], ["Ge", 0.9991, 0.0003, 0.0925], ["Ge", 0.2477, 0.2582, 0.0896], ["Ge", 0.0042, 0.4964, 0.0933], ["Ge", 0.2549, 0.749, 0.0922], ["Ge", 0.4999, 0.0009, 0.0889], ["Ge", 0.7472, 0.2521, 0.092], ["Ge", 0.4976, 0.4991, 0.0904], ["Ge", 0.7445, 0.7583, 0.0916], ["Ge", 0.1224, 0.3843, 0.0399], ["Ge", 0.3769, 0.1367, 0.0437], ["Ge", 0.1359, 0.8826, 0.0487], ["Ge", 0.3722, 0.623, 0.0427], ["Ge", 0.6229, 0.3751, 0.0439], ["Ge", 0.8701, 0.1239, 0.0474], ["Ge", 0.6211, 0.8745, 0.0386], ["Ge", 0.8838, 0.6326, 0.0537], ["Ge", 0.9967, 0.2416, 0.0004], ["Ge", 0.2256, 0.0344, 0.0017], ["Ge", 0.0202, 0.7432, 0.0082], ["Ge", 0.2222, 0.5377, 0.991], ["Ge", 0.5174, 0.2377, 0.9935], ["Ge", 0.737, 0.0238, 0.995], ["Ge", 0.4832, 0.7497, 0.9929], ["Ge", 0.7422, 0.5298, 0.0094], ["O", 0.0396, 0.5279, 0.8965], ["O", 0.0602, 0.0785, 0.8381], ["O", 0.1447, 0.615, 0.7501], ["O", 0.6228, 0.7255, 0.8592], ["Zr", 0.5541, 0.3284, 0.8809], ["O", 0.0846, 0.0458, 0.5115], ["Zr", 0.3148, 0.2588, 0.5773], ["O", 0.5169, 0.9117, 0.8292], ["O", 0.9827, 0.696, 0.6895], ["O", 0.7375, 0.3025, 0.8961], ["O", 0.143, 0.4825, 0.6774], ["O", 0.4378, 0.1467, 0.6016], ["Zr", 0.36, 0.8956, 0.9157], ["Zr", 0.284, 0.7716, 0.564], ["O", 0.3293, 0.9768, 0.7615], ["Zr", 0.0805, 0.7885, 0.6448], ["O", 0.6322, 0.3404, 0.717], ["Zr", 0.501, 0.0433, 0.7847], ["O", 0.9966, 0.0665, 0.9171], ["O", 0.3748, 0.878, 0.4885], ["O", 0.76, 0.7961, 0.915], ["O", 0.1127, 0.6455, 0.9767], ["O", 0.8426, 0.1969, 0.8227], ["O", 0.3826, 0.8957, 0.5849], ["Zr", 0.5381, 0.7483, 0.7965], ["O", 0.1191, 0.884, 0.7062], ["O", 0.8668, 0.1371, 0.6677], ["Zr", 0.6735, 0.6362, 0.92], ["O", 0.6733, 0.6377, 0.7812], ["O", 0.8844, 0.3841, 0.4839], ["Zr", 0.6914, 0.531, 0.7263], ["Zr", 0.5218, 0.5198, 0.5802], ["O", 0.3031, 0.7423, 0.8875], ["O", 0.6317, 0.0252, 0.6679], ["O", 0.6686, 0.5891, 0.6034], ["Zr", 0.8399, 0.0135, 0.7925], ["O", 0.16, 0.7884, 0.8107], ["O", 0.1049, 0.8488, 0.9092], ["O", 0.0074, 0.9322, 0.7765], ["O", 0.9967, 0.9554, 0.6398], ["O", 0.6318, 0.0214, 0.5827], ["O", 0.2251, 0.5586, 0.8461], ["O", 0.9192, 0.6472, 0.7741], ["O", 0.5445, 0.5501, 0.5156], ["O", 0.4928, 0.2739, 0.9386], ["Zr", 0.5959, 0.1915, 0.5604], ["Zr", 0.7939, 0.6667, 0.6378], ["O", 0.1196, 0.8664, 0.5766], ["O", 0.2597, 0.2319, 0.5177], ["Zr", 0.3446, 0.2752, 0.8082], ["O", 0.1033, 0.1295, 0.9907], ["O", 0.1594, 0.6624, 0.5964], ["O", 0.8126, 0.0038, 0.8624], ["O", 0.9862, 0.3045, 0.8709], ["Zr", 0.7225, 0.2809, 0.7759], ["O", 0.5165, 0.5371, 0.7261], ["Zr", 0.1572, 0.1209, 0.8988], ["O", 0.3434, 0.4179, 0.7647], ["O", 0.7174, 0.2284, 0.6105], ["O", 0.8274, 0.9414, 0.7262], ["O", 0.4881, 0.3463, 0.5682], ["Zr", 0.0422, 0.7634, 0.7506], ["Zr", 0.0014, 0.4883, 0.7303], ["O", 0.7642, 0.8508, 0.638], ["O", 0.7116, 0.694, 0.6966], ["Zr", 0.4899, 0.9861, 0.6246], ["Zr", 0.8374, 0.3142, 0.6501], ["Zr", 0.0602, 0.0403, 0.5772], ["Zr", 0.1164, 0.3103, 0.6517], ["Zr", 0.8081, 0.6882, 0.8238], ["O", 0.261, 0.7319, 0.6659], ["O", 0.3644, 0.8509, 0.9794], ["O", 0.8198, 0.4265, 0.7594], ["Zr", 0.9854, 0.0304, 0.7034], ["O", 0.3849, 0.3927, 0.478], ["O", 0.3072, 0.2839, 0.6815], ["O", 0.5035, 0.8283, 0.6647], ["O", 0.3771, 0.7268, 0.7578], ["O", 0.4291, 0.1999, 0.7502], ["Zr", 0.1193, 0.7099, 0.8712], ["O", 0.1939, 0.2643, 0.8447], ["O", 0.6298, 0.1341, 0.9879], ["O", 0.9426, 0.7097, 0.6032], ["O", 0.1688, 0.1694, 0.6022], ["O", 0.9772, 0.3393, 0.6964], ["O", 0.3809, 0.6273, 0.5823], ["Zr", 0.4544, 0.3827, 0.7076], ["Zr", 0.0306, 0.237, 0.804], ["Zr", 0.2832, 0.1314, 0.7135], ["O", 0.2618, 0.0305, 0.9444], ["O", 0.9391, 0.1438, 0.7554], ["O", 0.5245, 0.9521, 0.9139], ["Zr", 0.7818, 0.0337, 0.6206], ["O", 0.3562, 0.0053, 0.6754], ["O", 0.5065, 0.0946, 0.512], ["Zr", 0.8566, 0.1663, 0.8933], ["O", 0.1993, 0.1583, 0.775], ["O", 0.5438, 0.8837, 0.7464], ["O", 0.0308, 0.5643, 0.5125], ["O", 0.1874, 0.2754, 0.9287], ["Zr", 0.3976, 0.5854, 0.8882], ["O", 0.2761, 0.5105, 0.9353], ["O", 0.9429, 0.8581, 0.4875], ["O", 0.7927, 0.5578, 0.8711], ["O", 0.1177, 0.147, 0.6889], ["O", 0.9719, 0.3262, 0.6129], ["O", 0.6124, 0.3449, 0.8157], ["O", 0.8082, 0.4961, 0.6713], ["O", 0.3798, 0.3918, 0.8622], ["O", 0.2303, 0.3985, 0.6036], ["Zr", 0.368, 0.8391, 0.7046], ["O", 0.8284, 0.7036, 0.5242], ["Zr", 0.1811, 0.9747, 0.8059], ["O", 0.7844, 0.0225, 0.9394], ["Zr", 0.2943, 0.5829, 0.784], ["O", 0.2684, 0.0006, 0.8621], ["O", 0.9319, 0.8276, 0.9735], ["O", 0.4644, 0.1672, 0.8352], ["Zr", 0.6568, 0.9032, 0.877], ["O", 0.9459, 0.7626, 0.8606], ["O", 0.066, 0.3972, 0.7791], ["O", 0.7042, 0.2474, 0.5142], ["O", 0.7485, 0.8544, 0.8083], ["O", 0.5602, 0.5001, 0.8997], ["Zr", 0.9296, 0.8914, 0.9138], ["Zr", 0.675, 0.8751, 0.6981], ["O", 0.4383, 0.6182, 0.8251], ["Zr", 0.1756, 0.4044, 0.8878], ["O", 0.1927, 0.7418, 0.5068], ["Zr", 0.0052, 0.7168, 0.5413], ["O", 0.6412, 0.6362, 0.988], ["O", 0.8919, 0.0584, 0.5707], ["O", 0.431, 0.4778, 0.6482], ["O", 0.6725, 0.0956, 0.7755], ["Zr", 0.2678, 0.5547, 0.6362], ["O", 0.9219, 0.2881, 0.9518], ["Zr", 0.887, 0.4351, 0.9051], ["O", 0.7996, 0.5166, 0.9544], ["O", 0.4942, 0.7039, 0.9341]]}, "structure_after_r2scan": {"lattice_angstrom": [[11.361, 0.0, 0.0], [0.0, 11.361, 0.0], [0.0, 0.0, 30.63]], "sites_fractional": [["Ge", 0.0037, 0.9817, 0.4651], ["Ge", 0.2784, 0.268, 0.4627], ["Ge", 0.9776, 0.4808, 0.4635], ["Ge", 0.2676, 0.7764, 0.4575], ["Ge", 0.4725, 0.9863, 0.4671], ["Ge", 0.7677, 0.2733, 0.4658], ["Ge", 0.4861, 0.4856, 0.4617], ["Ge", 0.7973, 0.7632, 0.4703], ["Ge", 0.1259, 0.3726, 0.4208], ["Ge", 0.3777, 0.1226, 0.4162], ["Ge", 0.1295, 0.883, 0.4127], ["Ge", 0.3781, 0.6273, 0.4172], ["Ge", 0.6294, 0.3762, 0.4176], ["Ge", 0.8758, 0.1221, 0.4234], ["Ge", 0.633, 0.877, 0.4278], ["Ge", 0.8773, 0.6237, 0.4163], ["Ge", 0.0003, 0.2469, 0.3735], ["Ge", 0.2534, 0.0059, 0.3682], ["Ge", 0.0021, 0.7501, 0.3703], ["Ge", 0.2484, 0.5003, 0.3722], ["Ge", 0.5036, 0.2506, 0.3711], ["Ge", 0.7504, 0.9998, 0.3745], ["Ge", 0.5083, 0.7539, 0.3738], ["Ge", 0.7493, 0.5019, 0.3703], ["Ge", 0.125, 0.125, 0.3245], ["Ge", 0.375, 0.375, 0.3245], ["Ge", 0.125, 0.625, 0.3245], ["Ge", 0.375, 0.875, 0.3245], ["Ge", 0.625, 0.125, 0.3245], ["Ge", 0.875, 0.375, 0.3245], ["Ge", 0.625, 0.625, 0.3245], ["Ge", 0.875, 0.875, 0.3245], ["Ge", 0.0, 0.0, 0.2782], ["Ge", 0.25, 0.25, 0.2782], ["Ge", 0.0, 0.5, 0.2782], ["Ge", 0.25, 0.75, 0.2782], ["Ge", 0.5, 0.0, 0.2782], ["Ge", 0.75, 0.25, 0.2782], ["Ge", 0.5, 0.5, 0.2782], ["Ge", 0.75, 0.75, 0.2782], ["Ge", 0.125, 0.375, 0.2318], ["Ge", 0.375, 0.125, 0.2318], ["Ge", 0.125, 0.875, 0.2318], ["Ge", 0.375, 0.625, 0.2318], ["Ge", 0.625, 0.375, 0.2318], ["Ge", 0.875, 0.125, 0.2318], ["Ge", 0.625, 0.875, 0.2318], ["Ge", 0.875, 0.625, 0.2318], ["Ge", 0.0, 0.25, 0.1855], ["Ge", 0.25, 0.0, 0.1855], ["Ge", 0.0, 0.75, 0.1855], ["Ge", 0.25, 0.5, 0.1855], ["Ge", 0.5, 0.25, 0.1855], ["Ge", 0.75, 0.0, 0.1855], ["Ge", 0.5, 0.75, 0.1855], ["Ge", 0.75, 0.5, 0.1855], ["Ge", 0.125, 0.125, 0.1391], ["Ge", 0.375, 0.375, 0.1391], ["Ge", 0.125, 0.625, 0.1391], ["Ge", 0.375, 0.875, 0.1391], ["Ge", 0.625, 0.125, 0.1391], ["Ge", 0.875, 0.375, 0.1391], ["Ge", 0.625, 0.625, 0.1391], ["Ge", 0.875, 0.875, 0.1391], ["Ge", 0.0001, 0.9988, 0.0929], ["Ge", 0.2474, 0.2564, 0.0899], ["Ge", 0.0045, 0.495, 0.0936], ["Ge", 0.2547, 0.7481, 0.0923], ["Ge", 0.5002, 0.999, 0.0891], ["Ge", 0.7467, 0.2509, 0.0928], ["Ge", 0.4973, 0.4988, 0.0912], ["Ge", 0.7445, 0.7564, 0.0918], ["Ge", 0.1192, 0.3784, 0.0395], ["Ge", 0.3739, 0.132, 0.0438], ["Ge", 0.1334, 0.878, 0.048], ["Ge", 0.3706, 0.6194, 0.0429], ["Ge", 0.6215, 0.373, 0.0447], ["Ge", 0.8687, 0.121, 0.0486], ["Ge", 0.6192, 0.8698, 0.038], ["Ge", 0.8821, 0.6285, 0.0536], ["Ge", 0.9941, 0.2336, 0.0006], ["Ge", 0.2228, 0.0294, 0.002], ["Ge", 0.0179, 0.7373, 0.0084], ["Ge", 0.2197, 0.5312, 0.9923], ["Ge", 0.5162, 0.2338, 0.9957], ["Ge", 0.735, 0.0212, 0.9976], ["Ge", 0.4805, 0.7441, 0.9932], ["Ge", 0.74, 0.5254, 0.0102], ["O", 0.0342, 0.514, 0.8977], ["O", 0.0502, 0.0623, 0.8376], ["O", 0.1411, 0.5949, 0.7523], ["O", 0.6184, 0.7074, 0.8584], ["Zr", 0.5493, 0.3234, 0.8833], ["O", 0.0745, 0.0279, 0.5127], ["Zr", 0.3012, 0.2367, 0.5764], ["O", 0.5068, 0.8893, 0.8275], ["O", 0.9824, 0.6632, 0.6917], ["O", 0.7304, 0.291, 0.8968], ["O", 0.1389, 0.4575, 0.6799], ["O", 0.4259, 0.125, 0.6002], ["Zr", 0.3529, 0.8846, 0.9153], ["Zr", 0.2666, 0.7473, 0.5648], ["O", 0.3165, 0.9547, 0.7604], ["Zr", 0.0653, 0.7629, 0.6452], ["O", 0.6212, 0.3165, 0.7175], ["Zr", 0.4908, 0.0224, 0.7821], ["O", 0.9899, 0.0525, 0.9161], ["O", 0.3718, 0.8713, 0.4849], ["O", 0.7485, 0.7868, 0.916], ["O", 0.1111, 0.6388, 0.9777], ["O", 0.8331, 0.182, 0.8231], ["O", 0.3675, 0.8708, 0.5852], ["Zr", 0.5295, 0.7281, 0.7955], ["O", 0.1037, 0.8614, 0.7052], ["O", 0.8526, 0.1155, 0.6675], ["Zr", 0.6679, 0.6256, 0.9207], ["O", 0.666, 0.621, 0.7794], ["O", 0.8743, 0.3774, 0.4835], ["Zr", 0.6803, 0.5091, 0.7245], ["Zr", 0.506, 0.4996, 0.5755], ["O", 0.2929, 0.7281, 0.8896], ["O", 0.6185, 0.0041, 0.6671], ["O", 0.6482, 0.5752, 0.5988], ["Zr", 0.8314, 0.9969, 0.793], ["O", 0.1499, 0.7729, 0.8116], ["O", 0.0932, 0.8325, 0.9101], ["O", 0.9981, 0.9134, 0.7762], ["O", 0.9818, 0.9323, 0.6396], ["O", 0.6185, 0.0008, 0.5813], ["O", 0.2191, 0.5432, 0.8473], ["O", 0.9152, 0.6273, 0.7751], ["O", 0.5334, 0.5362, 0.5131], ["O", 0.4884, 0.2666, 0.9407], ["Zr", 0.5845, 0.1728, 0.5583], ["Zr", 0.7722, 0.6444, 0.634], ["O", 0.1014, 0.8425, 0.5763], ["O", 0.25, 0.2192, 0.5161], ["Zr", 0.3371, 0.2522, 0.8085], ["O", 0.0938, 0.1148, 0.9922], ["O", 0.145, 0.6398, 0.5981], ["O", 0.8006, 0.9899, 0.8634], ["O", 0.9773, 0.291, 0.8708], ["Zr", 0.7114, 0.2619, 0.7765], ["O", 0.5064, 0.5131, 0.7265], ["Zr", 0.1489, 0.1069, 0.8984], ["O", 0.3347, 0.3945, 0.7647], ["O", 0.7052, 0.2063, 0.6095], ["O", 0.8152, 0.9221, 0.7259], ["O", 0.4742, 0.3252, 0.5664], ["Zr", 0.0382, 0.7435, 0.7519], ["Zr", 0.9987, 0.4725, 0.73], ["O", 0.7487, 0.8303, 0.636], ["O", 0.7014, 0.6725, 0.6946], ["Zr", 0.4764, 0.9647, 0.6229], ["Zr", 0.8251, 0.2925, 0.6486], ["Zr", 0.0469, 0.0194, 0.5774], ["Zr", 0.1047, 0.2876, 0.652], ["Zr", 0.7996, 0.6693, 0.8229], ["O", 0.2495, 0.71, 0.666], ["O", 0.3619, 0.8442, 0.9792], ["O", 0.8061, 0.4091, 0.759], ["Zr", 0.9699, 0.0092, 0.7027], ["O", 0.3749, 0.3846, 0.4767], ["O", 0.2962, 0.259, 0.6808], ["O", 0.493, 0.8057, 0.6637], ["O", 0.3706, 0.7036, 0.7571], ["O", 0.4199, 0.1771, 0.7485], ["Zr", 0.1088, 0.6941, 0.8721], ["O", 0.1855, 0.2467, 0.8456], ["O", 0.6304, 0.1329, 0.9899], ["O", 0.9266, 0.6863, 0.6032], ["O", 0.1588, 0.1455, 0.6022], ["O", 0.9632, 0.3257, 0.6952], ["O", 0.3633, 0.601, 0.5816], ["Zr", 0.4434, 0.3576, 0.7075], ["Zr", 0.0205, 0.2201, 0.8041], ["Zr", 0.2709, 0.1082, 0.7129], ["O", 0.2557, 0.0205, 0.9445], ["O", 0.9284, 0.1251, 0.7557], ["O", 0.5174, 0.9396, 0.912], ["Zr", 0.7671, 0.0135, 0.6193], ["O", 0.3452, 0.9825, 0.6747], ["O", 0.4978, 0.0812, 0.5104], ["Zr", 0.8466, 0.1525, 0.895], ["O", 0.1913, 0.1406, 0.7754], ["O", 0.5349, 0.8624, 0.7452], ["O", 0.0197, 0.5548, 0.5118], ["O", 0.1772, 0.2611, 0.9295], ["Zr", 0.3876, 0.5746, 0.8897], ["O", 0.2703, 0.4969, 0.9366], ["O", 0.9325, 0.8471, 0.4852], ["O", 0.7857, 0.5427, 0.8714], ["O", 0.1047, 0.1258, 0.6892], ["O", 0.9619, 0.2972, 0.6123], ["O", 0.597, 0.3197, 0.8168], ["O", 0.7827, 0.4723, 0.6661], ["O", 0.3726, 0.3721, 0.8627], ["O", 0.2163, 0.3756, 0.6041], ["Zr", 0.358, 0.8156, 0.7033], ["O", 0.8131, 0.699, 0.5228], ["Zr", 0.1713, 0.9578, 0.806], ["O", 0.7833, 0.0171, 0.9423], ["Zr", 0.2907, 0.56, 0.7846], ["O", 0.2565, 0.9823, 0.8627], ["O", 0.9234, 0.8164, 0.9741], ["O", 0.4469, 0.1348, 0.8323], ["Zr", 0.6467, 0.886, 0.8745], ["O", 0.9352, 0.745, 0.8615], ["O", 0.058, 0.3784, 0.7789], ["O", 0.6965, 0.2339, 0.5138], ["O", 0.7426, 0.8372, 0.8087], ["O", 0.552, 0.4907, 0.9009], ["Zr", 0.9194, 0.8777, 0.9143], ["Zr", 0.6643, 0.8538, 0.6967], ["O", 0.4305, 0.6018, 0.8263], ["Zr", 0.1701, 0.3888, 0.8882], ["O", 0.1909, 0.7278, 0.5054], ["Zr", 0.9859, 0.7039, 0.5405], ["O", 0.6378, 0.6302, 0.9886], ["O", 0.879, 0.039, 0.5704], ["O", 0.417, 0.4544, 0.6493], ["O", 0.6638, 0.0765, 0.7763], ["Zr", 0.2571, 0.5306, 0.6365], ["O", 0.9151, 0.2748, 0.9521], ["Zr", 0.8811, 0.422, 0.9056], ["O", 0.7939, 0.5068, 0.9548], ["O", 0.4893, 0.6929, 0.9345]]}, "definitions": "The barrier for holes is the channel's valence edge less the insulator's, and that for electrons is the insulator's conduction edge less the channel's. By our own rule, the glass's valence edge passes over one filled level for every 20 anions, which in oxides usually puts it 0.2 to 0.7 eV under the highest, and with nitrogen can put it further. Its conduction edge passes over up to as many empty levels that are spread over fewer than ten atoms.", "run_times": ["r²SCAN and HSE06 on the channel's crystal in our DFT code (8 atoms): 44 s on 16 vCPUs (Intel Xeon).", "melt, quench and vibrations of the glass with PET-MAD, 6 runs (99 atoms): 888 to 1,535 s each on 4 vCPUs (AMD EPYC, Intel Xeon).", "r²SCAN relaxation of the glass in our DFT code, 6 runs (99 atoms): 70 to 394 s each on 16 vCPUs (AMD EPYC, Intel Xeon).", "levels of the glass in our DFT code, once with HSE06 and twice with dielectric-dependent PBE0, 6 runs (99 atoms): 195 to 486 s each on 16 vCPUs (AMD EPYC, Intel Xeon).", "melt and quench of the insulator on the channel with PET-MAD, 10 runs (227 atoms): 571 to 2,848 s each on 16 vCPUs (AMD EPYC, Intel Xeon).", "r²SCAN relaxation of the stack in our DFT code, 10 runs (227 atoms): 217 to 574 s each on 16 vCPUs (AMD EPYC, Intel Xeon)."]}